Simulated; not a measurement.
{"formula": "InAl7N8", "space_group": "Cm", "property": "a dopant's or impurity's charge states, levels and formation energy", "of": {"defect": "S on N's site", "site": ["N", "2a", 0.6919, 0, 0.0059]}, "series": ["Guests on N's site in InAl7N8 (Cm)", "S on N's site in different crystals"], "results": {"r²SCAN": {"method": {"name": "r²SCAN supercell at one k-point, searched from several starting structures in PBEsol, corrected for its size, and set against HSE06's band edges, with the energies of the states that are stable or nearly so from a larger supercell of 128 atoms", "program": "VASP 6.6.1 for the supercells and the alignment of the band edges, and our DFT code for the host's permittivities, gap in HSE06 and competing phases, with our own scripts for the search, the relaxations and the size correction", "known_error": "As it's run here, 16 levels of single donors were 0.12 eV from measured ones on average, or 39% of their mean depth. It gave no value for 4 more, which may be the harder ones. The tests of the method as it's run here weren't blind: the calculation, and our rules for which values count, were refined after results on those cases had been seen, though nothing was fitted to them. With earlier builds and no larger supercell, a blind test missed our pass mark on 20 donors, whose depths were 0.15 eV from measured ones on average (75% of the mean depth). Formation energies were checked only for 8 interstitial 3d metals in Si, and were 0.43 eV (16%) from measured ones on average, and mostly too low.", "formation_energies": "They are VASP's, all lowered by 0.17 eV, which is our DFT code's difference from it on single points at a charge of +1, each with its own elements. That is because VASP's PAW files here are lighter."}, "values": {"host_band_gap_in_HSE06_eV": 4.53, "stable_charges": [1, 0], "further_charges_may_be_stable": true, "transition_levels": [{"charges": "+1/0", "above_valence_band_eV": null, "below_conduction_band_eV": null}], "formation_energy_with_fermi_level_at_valence_band_top_eV": {"+1": -0.24, "0": null, "-1": 9.48}, "formation_energy_with_fermi_level_in_mid_gap_eV": 2.03, "growth_for_these_energies": {"chemical_potentials_from_elements_at_0_K_eV": {"S": -1.41, "N": -0.2}, "in_equilibrium_with": ["the phases into which the crystal would decompose, in its place", "elemental In", "solid InN from the Materials Project", "solid InS from the Materials Project"]}, "unpaired_electrons": {"+1": 0, "0": 1}}, "bader_charges": {"method": "Bader's partition of r²SCAN's density in our DFT code, on VASP's structures and spins, in units of e. They are usually much smaller than formal charges.", "by_the_cell's_charge": {"+1": {"guest": -1.71, "atom_that_it_replaces": -2.48, "nearest_neighbours": [{"element": "Al", "count": 4, "mean_charge": 2.48, "in_the_perfect_crystal": 2.5}]}}}, "second_code": {"method": "Our DFT code repeated the stable states in r²SCAN as single points on VASP's structures and spins, with its own PAW files and its own energies of the elements. It then searched each for a lower electronic state, with the spin free and the atoms held. The structures, the band edges, any change in a larger supercell and any hydrogen-like estimate are taken from the first calculation, so those aren't checked. For a localised carrier only the closed shell at its structure was repeated, since its energy is taken from that.", "formation_energy_from_the_elements_in_mid_gap": {"dft_eV": 0.82, "difference_as_percent": -16.9}, "search_by_charge": {"+1": "It found no state more than 0.05 eV lower."}}}, "HSE06": {"method": {"name": "HSE06 supercell at one k-point, with the atoms relaxed from where r²SCAN left them after a search in PBEsol, and corrected for its size, with r²SCAN's changes of energy in a larger supercell of 128 atoms", "program": "Our DFT code, after the semilocal runs in VASP 6.6.1, with our own scripts for the search, the relaxations and the size correction", "known_error": "As it's run here, 19 levels of single donors were 0.10 eV from measured ones on average, or 32% of their mean depth. It gave no value for 1 more, which may be the harder ones. The tests of the method as it's run here weren't blind: the calculation, and our rules for which values count, were refined after results on those cases had been seen, though nothing was fitted to them. With an earlier build of VASP, no larger supercell and the atoms held, a blind test missed our pass mark on 20 donors, whose depths were 0.13 eV from measured ones on average (59% of the mean depth)."}, "values": {"host_band_gap_eV": 4.54, "stable_charges": [1, 0], "further_charges_may_be_stable": true, "transition_levels": [{"charges": "+1/0", "rests_on": "a hydrogen-like model with r²SCAN's band mass", "above_valence_band_eV": 4.49, "below_conduction_band_eV": 0.05, "kind": "shallow donor"}]}}, "DD-RSH-CAM": {"method": {"name": "DD-RSH-CAM supercell at one k-point, with the atoms relaxed from where r²SCAN left them after a search in PBEsol, and corrected for its size, with r²SCAN's changes of energy in a larger supercell of 128 atoms", "program": "Our DFT code, after the semilocal runs in VASP 6.6.1, with our own scripts for the search, the relaxations and the size correction", "known_error": "As it's run here, 20 levels of single donors were 0.15 eV from measured ones on average, or 50% of their mean depth, and mostly too deep. The tests of the method as it's run here weren't blind: the calculation, and our rules for which values count, were refined after results on those cases had been seen, though nothing was fitted to them. With an earlier build of VASP, no larger supercell and the atoms held, a blind test missed our pass mark on 17 donors, whose depths were 0.19 eV from measured ones on average (79% of the mean depth)."}, "values": {"host_band_gap_eV": 5.22, "stable_charges": [1, 0], "further_charges_may_be_stable": true, "transition_levels": [{"charges": "+1/0", "rests_on": "a hydrogen-like model with r²SCAN's band mass", "above_valence_band_eV": 5.16, "below_conduction_band_eV": 0.05, "kind": "shallow donor"}]}}}, "formation_energy_from_the_elements_in_mid_gap": {"about": "The guest comes from its element at 0 K, and any atom that it replaces returns to its own, so no compound limits their chemical potentials. The Fermi level is in the middle of HSE06's gap, and each method has its own lowest charge there. The elements have r²SCAN's structures and magnetic orders in each method, but for weak moments and moves worth under 0.05 eV, and any change that r²SCAN found in a larger supercell is added in each. Unless it's noted otherwise, the r²SCAN and rev-vdW-DF2 values are VASP's, shifted by our DFT code's difference from it on single points in r²SCAN. The HSE06 value comes from the same code and supercells as its levels, with no dispersion forces. The rev-vdW-DF2 value comes from single points in VASP on r²SCAN's structures and spins, at each charge within 0.5 eV of the lowest in r²SCAN. HSE06's and rev-vdW-DF2's formation energies haven't been checked against measurements.", "r²SCAN": {"program": "VASP, shifted towards our DFT code", "charge": 1, "energy_eV": 0.82}, "HSE06": {"program": "our DFT code", "charge": 1, "energy_eV": 0.65, "by_charge_with_fermi_level_at_valence_band_top_eV": {"+1": -1.62}}, "rev-vdW-DF2": {"program": "VASP, shifted towards our DFT code", "charge": 1, "energy_eV": 1.02}, "agreement": {"on_the_sign": "they agree", "spread_eV": 0.37, "spread_as_percent_of_the_mean_size": 45}}, "explaining_quantities": {"about": "These are for the first supercell, and the charges that came out stable, except those whose energy is only an estimate. Each functional relaxes from the last one's structure, and stops once it's predicted to gain under 8 meV more (16 in r²SCAN, after its first step), so distances may be a few hundredths of an Å off its own minimum, or still the last one's. One k-point can split bonds that should be equal, by as much as 6% for a soft centre in a narrow gap, and so a splitting of that size doesn't show a real distortion. A guest's move off its site may be false too. Orbitals are Kohn–Sham ones at the supercell's one k-point, which misses the band edges, and count from that functional's own valence-band top with no correction for the cell's charge, so they aren't transition levels. The nearest atoms needn't all be bonded.", "host_band_edges_on_r²SCAN's_structure_with_the_mean_potentials_aligned": {"r²SCAN": {"valence_band_top_eV": 0.0, "conduction_band_bottom_eV": 3.81}, "HSE06": {"valence_band_top_eV": -0.63, "conduction_band_bottom_eV": 3.9}}, "host_static_permittivity_in_r²SCAN_principal_values": [8.3, 8.3, 9.5], "r²SCAN": {"moments_and_shares": "within VASP's atomic spheres", "nearest_atoms_of_the_replaced_atom_Å": {"Al": [1.93, 1.93, 1.93, 1.95]}, "by_charge": {"+1": {"no_atom_moved_in_this_functional": true, "nearest_atoms_Å": {"Al": [2.26, 2.26, 2.26, 2.37]}, "guest_off_its_site_Å": 0.09, "largest_move_of_a_host_atom_Å": 0.51, "the_cell's_moment_μB": 0, "highest_filled_orbital": {"eV": -0.2, "percent_on_the_guest": 2}, "lowest_empty_orbital": {"eV": 4.56, "percent_on_the_guest": 1}}, "0": {"is_settled": false, "nearest_atoms_Å": {"Al": [2.25, 2.25, 2.26, 2.44]}, "guest_off_its_site_Å": 0.13, "largest_move_of_a_host_atom_Å": 0.61, "percent_of_the_trapped_carrier_on_the_guest": 0}}}, "HSE06": {"moments_and_shares": "Hirshfeld's and Voronoi's, in our DFT code", "nearest_atoms_of_the_replaced_atom_Å": {"Al": [1.93, 1.93, 1.93, 1.95]}, "by_charge": {"+1": {"nearest_atoms_Å": {"Al": [2.25, 2.26, 2.26, 2.38]}, "guest_off_its_site_Å": 0.07, "largest_move_of_a_host_atom_Å": 0.5, "the_cell's_moment_μB": 0, "highest_filled_orbital": {"eV": -0.21, "percent_on_the_guest": 1}, "lowest_empty_orbital": {"eV": 5.34, "percent_on_the_guest": 1}}}}, "DD-RSH-CAM": {"moments_and_shares": "Hirshfeld's and Voronoi's, in our DFT code", "nearest_atoms_of_the_replaced_atom_Å": {"Al": [1.93, 1.94, 1.94, 1.96]}, "by_charge": {"+1": {"nearest_atoms_Å": {"Al": [2.26, 2.26, 2.26, 2.39]}, "guest_off_its_site_Å": 0.07, "largest_move_of_a_host_atom_Å": 0.5, "the_cell's_moment_μB": 0, "highest_filled_orbital": {"eV": -0.22, "percent_on_the_guest": 1}, "lowest_empty_orbital": {"eV": 6.12, "percent_on_the_guest": 1}}}}}, "structure": {"host": {"relaxed_in": "r²SCAN", "relaxed_by": "our DFT code", "cell": {"a": 10.17, "b": 6.315, "c": 7.464, "beta": 132.77}, "sites": [["In", "2a", 0, 0, 0], ["Al", "2a", 0.0872, 0, 0.6678], ["Al", "2a", 0.5008, 0, 0.0076], ["Al", "2a", 0.5767, 0, 0.6676], ["Al", "4b", 0.2497, 0.2528, 0.5039], ["Al", "4b", 0.3373, 0.2498, 0.1753], ["N", "2a", 0.2086, 0, 0.0022], ["N", "2a", 0.277, 0, 0.6695], ["N", "2a", 0.6919, 0, 0.0059], ["N", "2a", 0.7506, 0, 0.6437], ["N", "4b", 0.0273, 0.2674, 0.1858], ["N", "4b", 0.439, 0.2528, 0.5054]], "starting_structure": "an ordered model of a disordered alloy, made by putting other elements into a structure from the Materials Project or the Crystallography Open Database and relaxing it with the learned potential PET-OMat"}, "defect_in_r²SCAN": {"supercell_vectors_Å": [[-5.07, 6.315, 5.478], [5.07, 6.315, -5.478], [-5.1, 6.315, -5.481]], "the_16_nearest_atoms_from_the_guest_by_charge_Å": {"+1": [["Al", 0.73, 0.0, -2.14], ["Al", 0.82, 1.81, 1.08], ["Al", 0.82, -1.81, 1.08], ["Al", -2.37, 0.0, 0.0], ["N", -2.51, 0.0, -1.89], ["N", -2.59, 1.52, 1.02], ["N", -2.59, -1.52, 1.02], ["N", 0.07, -1.59, 2.78], ["N", 0.07, 1.59, 2.78], ["N", 0.29, 3.2, -0.02], ["N", 0.29, -3.2, -0.02], ["N", 0.05, 1.62, -2.8], ["N", 0.05, -1.62, -2.8], ["In", 3.23, 0.0, -0.04], ["N", 2.58, 0.0, -2.03], ["N", 2.66, 1.71, 1.0]], "0, not settled": [["Al", 0.7, 0.0, -2.14], ["Al", 0.84, -1.79, 1.08], ["Al", 0.84, 1.79, 1.08], ["Al", -2.44, 0.0, 0.02], ["N", -2.45, 0.0, -1.92], ["N", -2.5, -1.54, 1.05], ["N", -2.51, 1.54, 1.05], ["N", 0.34, -3.2, -0.02], ["N", 0.34, 3.2, -0.02], ["N", 0.11, -1.59, 2.79], ["N", 0.11, 1.59, 2.79], ["N", 0.07, 1.63, -2.8], ["N", 0.07, -1.63, -2.8], ["N", 2.5, 0.0, -2.12], ["N", 2.67, 1.7, 1.02], ["N", 2.67, -1.7, 1.02]]}}}, "notes": {"on all the methods": ["Charges from +1 to −1 were calculated, in a supercell of 64 atoms whose images lie 9.8 Å apart. There, at one mean-value k-point, away from Γ, VASP relaxed 50 defect structures with PBEsol, and then, with r²SCAN, the best at each charge that the defect held. A relaxation stops, often at its first step in the second functional, once it is predicted to gain under 4 meV more in the first or 8 meV in the second (16 after its first step), and that gain is counted. One that runs out of steps may have up to 50 meV left. The size correction (after Kumagai and Oba) uses a static permittivity of 8.3 to 9.5 by axis. Of the structures in PBEsol, 8 began from random distortions on the reported site, at charges of +1 and 0. Where PBEsol left other forms near the best there, the lowest few were relaxed in r²SCAN too. That stage found no clearly lower state that is counted. Each of three sites of N had its own search through the charges. The numbers here are for the site N3, on which the defect costs least in r²SCAN, to within 0.05 eV, at a charge of 0. Of the six sites that N has, only three were calculated.", "The levels on the other sites are only for information, and are from r²SCAN's energies in the first supercell, counted from HSE06's valence-band top. On N2 it costs 0.46 eV more in mid-gap, and has (+1/0) shallow, about 0.054 eV from the conduction-band bottom by a hydrogen-like model. On N5 it costs 1.13 eV more in mid-gap, and has (+1/0) at 4.26 eV.", "Only the nearest neighbours are listed, so longer bonds may be left out.", "An element's sites are numbered in the order in which the structure lists them.", "Every value leaves out spin–orbit coupling, which in r²SCAN hardly changes the host's gap.", "The host was relaxed with its symmetry kept. On a coarser k-mesh that both codes took, VASP's gap with the supercell's PAW files differs from our DFT code's in HSE06 by −0.011 eV (−0.2%), and in DD-RSH-CAM by −0.041 eV (−0.8%). The conduction-band bottom is set by our DFT code's gap, so depths below it from VASP's cells would change by as much against VASP's own.", "DD-RSH-CAM's share of exact exchange comes from the electronic permittivity in r²SCAN, and wasn't made self-consistent. Fitted to the screening in the random-phase approximation on r²SCAN's bands, its inverse range is 1.43 Å⁻¹.", "The search can still miss a lower structure. In 91 settled defects of a random sample, twelve further random starting structures at each charge that they held lowered the least energy at some Fermi level by over 0.1 eV in 11, in r²SCAN's first supercell. The median of those falls was 0.4 eV (17% of the gap), and the largest 1.9 eV. Counting unstable charges too, 27 of 424 states fell by over 0.1 eV. This record's values include no such further random structures.", "To scale any error here, 0.1 eV is 2.2% of this crystal's gap in HSE06. The tests and other runs of ours that the methods' notes cite mostly used earlier builds of the programs."], "on r²SCAN": ["Aligned by the mean electrostatic potential, HSE06's valence-band top lies 0.63 eV below r²SCAN's, and its conduction-band bottom 0.09 eV above r²SCAN's, whose gap is 3.81 eV with the supercell's settings. Unless it is said below, a deep level stays put while those edges move, so its depth changes by that edge's shift.", "With r²SCAN, VASP also relaxed the states that are stable or nearly so in a larger supercell, of 128 atoms whose images lie 12.0 Å apart, and corrected them likewise. That changed their energies by −0.05 eV at +1 and −0.03 eV at 0 with the electron trapped. The results include those changes, while the structures and the relaxation that follows a capture are the first cell's. Any other charge takes the change of the nearest one that was repeated without a trapped carrier. Counting from the valence-band top, the first cell alone gave (+1/0) at 4.35 eV. Not all of that is settled.", "It isn't known whether the defect can turn negative.", "At a charge of +1, it has 4 Al at 2.26 to 2.37 Å, where N had 4 Al at 1.94 Å. At a charge of 0 the defect has the localised electron. 33% of its orbital is on one In, with 44% in all on four N nearby. The In's 4 bonds to N, of 2.08 to 2.17 Å, lengthen by between 0.06 and 0.22 Å.", "By these energies the crystal can't form from N₂ at 1000 K and 1 bar (−1.03 eV for N), so, of the growths that its competing phases allow, the one that needs the least of that gas is taken, whether or not it is the best. These energies put the crystal 45 meV per atom above its competing phases of other formulas, so it is taken as level with them, which narrows the chemical potentials' range or fixes them.", "The following capture's numbers are only for information, and aren't settled, since the energy of one of its two charges isn't. At a charge of 0 the defect can capture a hole from the valence-band top, which frees 4.38 eV. The atoms then move, by 1.8 amu^½ Å in mass-weighted distance, and give 0.95 eV to phonons, so the emission peaks at 3.43 eV. Of that relaxation, 0.22 eV is the correction for the cell's size, mostly for the ions' polarisation beyond it. The motion and its forces are only those within the cell. By the forces that set off that motion, the phonons' mean energy is 73 meV, and so the Huang–Rhys factor is 13. That makes the band 0.62 eV wide at half its height in the cold, and 0.66 eV at 300 K. The two states' parabolas cross 3.1 eV up, which is the classical barrier to capture without light. Any error in HSE06's gap passes into these energies.", "At a charge of 0 the electron is loosely trapped. In our tests such ones came out up to 1.1 eV deeper than in HSE06, so that charge's energy and levels aren't settled.", "These numbers aren't settled, and are only for information. With the Fermi level at the valence-band top, the formation energy came out at 4.14 eV at a charge of 0. A localised carrier's energy is from an orbital of the distorted cell without it, and moves with its band edge from r²SCAN to HSE06. Counted from the valence-band top, the runs put the level (+1/0) at 4.38 eV.", "With the Fermi level less than 0.24 eV above the valence-band top its energy is below zero, so it would form until it had pushed the Fermi level back.", "The supercell's shape and volume were held, and the strain around this S reaches its images, so the formation energies may be too high or too low.", "HSE06 often makes so wide a gap too narrow, by a few tenths of an eV or, in the widest, by over 2 eV, so levels may lie further from one edge or both than is given, and one just inside the true gap may be missed. The edges' error also passes into the formation energies of charged states, and of those with a shallow or localised carrier.", "The chemical potentials rest on energies at 0 K in r²SCAN, by our DFT code, of the elements, the host and any competing phases, each relaxed within its symmetry and searched for lower magnetic states in small cells. Those phases were picked from lists of known and predicted crystals by earlier calculations and learned potentials' estimates, so one may have been missed. Unmeasured cells that seem to be only the host with a little of the guest weren't counted."], "on HSE06": ["Our DFT code then relaxed the perfect cell and four of the defect's structures in HSE06, on the same lattice. The perfect cell's atoms moved by up to 0.01 Å, which gained 0.01 eV, and the defect's structures were given the same moves beforehand. The valence-band top and the gap of 4.54 eV are HSE06's by our DFT code for the crystal's own cell, whose atoms were relaxed likewise, but on a k-mesh and with its symmetry kept. That widened the gap by 0.01 eV.", "At each structure's end our DFT code searched for a lower electronic state, with the net spin free. The atoms were held in that search, so it can miss a state that is lower only once they have moved. For the states that count it found none more than 0.03 eV lower.", "With r²SCAN, VASP also relaxed the states that are stable or nearly so in a larger supercell, of 128 atoms whose images lie 12.0 Å apart, and corrected them likewise. That changed their energies by −0.05 eV at +1 and −0.03 eV at 0. HSE06 wasn't run in that cell, and its energies at those charges are given the same changes. Any other charge takes the change of the nearest one that was repeated without a trapped carrier. Where its own electron is spread and not trapped, that state takes the change of the one without it.", "As the Fermi level rises through the gap, the defect's charge goes from +1 to 0. (+1/0) is shallow: no deeper state of its electron was found, and a hydrogen-like model with a calculated band mass of 0.3 free-electron masses binds it by roughly 0.054 eV. No negative state was found to be stable in the gap (but no starting structure put a second electron into the first one's distortion).", "Counting from the valence-band top, the study from r²SCAN's energies, in HSE06's gap of 4.53 eV on r²SCAN's structure, has (+1/0) at 4.38 eV. That study's energy at a charge of 0 isn't plain r²SCAN's, whose self-interaction tends to spread a carrier. The trapped electron's energy is taken from its orbital, as calculated in the same structure without that carrier. Not all of that study's levels are settled.", "At a charge of +1, it has 4 Al at 2.25 to 2.38 Å, where N had 4 Al at 1.94 Å.", "The defect's own relaxation in HSE06 gained 0.01 eV at +1, 0.00 eV at 0 and 0.01 eV at −1.", "A shallow level's depth isn't the hybrid's own, since the model takes the mass and permittivity that the study in r²SCAN used. HSE06 often makes so wide a gap too narrow, by a few tenths of an eV or, in the widest, by over 2 eV, so levels may lie further from one edge or both than is given, and one just inside the true gap may be missed."], "on DD-RSH-CAM": ["Our DFT code then relaxed the perfect cell and four of the defect's structures in DD-RSH-CAM, on the same lattice. The perfect cell's atoms moved by up to 0.01 Å, which gained 0.01 eV, and the defect's structures were given the same moves beforehand. The valence-band top and the gap of 5.22 eV are DD-RSH-CAM's by our DFT code for the crystal's own cell, whose atoms were relaxed likewise, but on a k-mesh and with its symmetry kept. That widened the gap by 0.01 eV. DD-RSH-CAM's share of exact exchange falls from 100% at short range to 22% at long range, which is the inverse of the crystal's electronic permittivity, and is half way between at 0.3 Å.", "At each structure's end our DFT code searched for a lower electronic state, with the net spin free. The atoms were held in that search, so it can miss a state that is lower only once they have moved. For the states that count it found none more than 0.03 eV lower.", "With r²SCAN, VASP also relaxed the states that are stable or nearly so in a larger supercell, of 128 atoms whose images lie 12.0 Å apart, and corrected them likewise. That changed their energies by −0.05 eV at +1 and −0.03 eV at 0. DD-RSH-CAM wasn't run in that cell, and its energies at those charges are given the same changes. Any other charge takes the change of the nearest one that was repeated without a trapped carrier. Where its own electron is spread and not trapped, that state takes the change of the one without it.", "As the Fermi level rises through the gap, the defect's charge goes from +1 to 0. (+1/0) is shallow: no deeper state of its electron was found, and a hydrogen-like model with a calculated band mass of 0.3 free-electron masses binds it by roughly 0.054 eV. No negative state was found to be stable in the gap (but no starting structure put a second electron into the first one's distortion).", "Counting from the valence-band top, the study from r²SCAN's energies, in HSE06's gap of 4.5 eV, has (+1/0) at 4.38 eV. That puts (+1/0) 0.15 eV below HSE06's conduction-band bottom. That study's energy at a charge of 0 isn't plain r²SCAN's, whose self-interaction tends to spread a carrier. The trapped electron's energy is taken from its orbital, as calculated in the same structure without that carrier. Not all of that study's levels are settled.", "At a charge of +1, it has 4 Al at 2.26 to 2.39 Å, where N had 4 Al at 1.94 Å.", "The defect's own relaxation in DD-RSH-CAM gained 0.01 eV at +1, 0.01 eV at 0 and 0.02 eV at −1.", "A shallow level's depth isn't the hybrid's own, since the model takes the mass and permittivity that the study in r²SCAN used."]}, "run_times": ["HSE06 single point, with a search for lower states, in our DFT code (64 atoms): 89 s on 8 vCPUs (AMD EPYC).", "HSE06 relaxation, with a search for lower states, in our DFT code, 5 runs (64 atoms): 68 to 315 s each on 8 vCPUs (AMD EPYC, Intel Xeon).", "HSE06 band edges of the host in our DFT code (16 atoms): 20 s on 16 vCPUs (AMD EPYC).", "HSE06 relaxation of the host's own cell in our DFT code (16 atoms): 82 s on 8 vCPUs (Intel Xeon).", "HSE06 band edges of the host in our DFT code (16 atoms): 69 s on 8 vCPUs (Intel Xeon).", "DD-RSH-CAM single point, with a search for lower states, in our DFT code (64 atoms): 201 s on 8 vCPUs (AMD EPYC).", "DD-RSH-CAM relaxation, with a search for lower states, in our DFT code, 5 runs (64 atoms): 85 to 1,170 s each on 8 vCPUs (AMD EPYC, Intel Xeon).", "DD-RSH-CAM band edges of the host in our DFT code (16 atoms): 29 s on 16 vCPUs (AMD EPYC).", "DD-RSH-CAM relaxation of the host's own cell in our DFT code (16 atoms): 123 s on 8 vCPUs (Intel Xeon).", "DD-RSH-CAM band edges of the host in our DFT code (16 atoms): 55 s on 8 vCPUs (Intel Xeon).", "HSE06 single point of a reference in our DFT code, 2 runs (2 to 32 atoms): 8 to 83 s each on 8 vCPUs (AMD EPYC).", "r²SCAN single point, with a search for lower states, in our DFT code, 3 runs (64 atoms): 17 to 41 s each on 8 vCPUs (AMD EPYC).", "r²SCAN single point of a reference in our DFT code, 2 runs (2 to 32 atoms): 3 to 6 s each on 8 vCPUs (AMD EPYC)."]}